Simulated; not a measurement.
{"formula": "Rb3Li2PbCl9", "space_group": "P-3m1", "property": "effective masses", "method": {"name": "r²SCAN+rVV10 without spin–orbit coupling or phonons, as the bare bands' conductivity masses, averaged over each edge's carriers at 300 K", "program": "The DFT code and BoltzTraP2 26.3.1"}, "notes": ["A carrier's mass is the harmonic mean over directions.", "The distance to the next band is the least at one k-point, among the states within 0.1 eV of the edge.", "Spin–orbit coupling on its heavy atoms can change the masses markedly."], "caution": "Some of these results are doubtful; see the notes after them.", "structure": {"cell": {"a": 7.185, "c": 8.918}, "sites": [["Rb", "1a", 0, 0, 0], ["Rb", "2d", "1/3", "2/3", 0.3029], ["Li", "2d", "1/3", "2/3", 0.8927], ["Pb", "1b", 0, 0, 0.5], ["Cl", "3e", 0.5, 0, 0], ["Cl", "6i", 0.1665, 0.8335, 0.6634]], "relaxed_in": "r²SCAN+rVV10", "starting_structure": "a calculated one from the Alexandria database"}, "values": {"electron_mass_mₑ": 0.54, "electron_masses_by_direction_mₑ": {"in the ab plane": 0.49, "along c": 0.68}, "electron_density_of_states_mass_mₑ": 0.51, "effective_density_of_conduction_states_at_300_K_per_cm3": 9.2e+18, "conduction_bottom_at": "Γ", "distance_to_the_next_conduction_band_eV": 4.97, "hole_mass_mₑ": 2.9, "hole_masses_by_direction_mₑ": {"in the ab plane": 2.0, "along c": 36}, "hole_density_of_states_mass_mₑ": 4.4, "effective_density_of_valence_states_at_300_K_per_cm3": 2.3e+20, "valence_top_at": "A", "distance_to_the_next_valence_band_eV": 0.03}, "ground_state": {"method": "r²SCAN+rVV10", "program": "dft", "energy_above_hull_meV_per_atom": 32, "magnetic_order": "none"}, "notes_on_the_results": {"notes": ["The gap of these bands, 0.71 eV, is well under HSE06's with spin–orbit coupling, 1.51, so their edges may be other states than the real ones, or have other shapes.", "The remaining notes are on the crystal's structure and ground state.", "At its size, the gap in r²SCAN+rVV10 is typically 20 to 40% too narrow, by our tests, and can be under half the real one."], "on_the_method": {"known_error": "These bands' gap is far from HSE06's, which our tests don't cover, and a light band's mass can then be off by a factor of two or more."}}, "run_times": {"this_property": ["r²SCAN+rVV10 single point with band energies, 6 runs (15 atoms, 72 k-points): from 18 s (bands at 81 k-points) to 26 s (bands at 24 k-points) on 16 vCPUs (Intel Xeon), summing to 2.2 min.", "BoltzTraP2, band interpolation and Boltzmann transport (15 atoms, 4 bands, 467 irreducible k-points): 6 s on 4 vCPUs (AMD EPYC).", "Together these used 35 vCPU-minutes."]}}